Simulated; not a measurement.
{"formula": "HfRuIrAl", "space_group": "F-43m", "property": "Bader charges", "method": {"name": "r²SCAN, with Bader's analysis of the density", "program": "our DFT code", "known_error": "In our tests on over 100 crystals, our DFT code's and VASP's mean charges of an element differed by 0.01 e in the median, and by about 0.3 e at most, in perchlorates, where our DFT code's match a calculation with all the electrons."}, "notes": ["A Bader charge is not an oxidation state: in a salt it's usually smaller, and in an alloy it also counts how the atoms share the space.", "Our own script averages the atoms' charges, and gives any maximum of the density on a bond between two like atoms of a non-metal or metalloid to those atoms.", "The values leave out spin–orbit coupling.", "The remaining notes are on the crystal's structure and ground state.", "The ground state's two gaps alone don't show whether spin–orbit coupling has inverted the bands.", "In an intermetallic compound, boride, carbide or silicide of a transition metal, the gap in r²SCAN can be too wide as well as too narrow."], "values": {"mean_charges_e": {"Hf": 1.74, "Ru": -1.32, "Ir": -2.35, "Al": 1.93}, "mean_basin_volumes_Å3": {"Hf": 11.4, "Ru": 19.6, "Ir": 24.0, "Al": 5.9}}, "structure": {"cell": {"a": 6.249}, "sites": [["Hf", "4a", 0, 0, 0], ["Ru", "4c", 0.25, 0.25, 0.25], ["Ir", "4d", 0.75, 0.75, 0.75], ["Al", "4b", 0.5, 0.5, 0.5]], "relaxed_in": "r²SCAN", "starting_structure": "a calculated one from the Alexandria database"}, "ground_state": {"method": "r²SCAN", "program": "our DFT code", "energy_above_hull_meV_per_atom": 0, "magnetic_order": "none"}, "run_times": {"this_property": ["Our DFT code, r²SCAN single point with Bader charges (4 atoms, 9×9×9 k-mesh): 8 s on 4 vCPUs (AMD EPYC)."]}}